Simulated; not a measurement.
{"formula": "Nd2NCl3", "space_group": "Pbcn", "property": "band gap", "method": {"name": "HSE06, without phonons or spin–orbit coupling", "program": "our DFT code", "known_error": "In our tests on ten ionic halides to which it gave 4 to 6 eV, HSE06 was 1.1 to 2.6 eV narrower than the measured band gap."}, "notes": ["HSE06's band edges were sought on its k-mesh, at points where the ground state's bands lie at or near their edges, and where its own levels pointed to a narrower gap. So a place that symmetry doesn't fix is usually taken from those bands, and is only rough.", "Real 4f levels can lie within the gap, and absorb light below it.", "Coordinates of k are in the reciprocal axes of the conventional cell.", "The remaining notes are on the crystal's structure and ground state.", "Nd is calculated as trivalent, with its 4f electrons held in the core, so their moment and levels are left out. Its PAW file is pslibrary's, regenerated with an added f projector that was set by agreement with VASP."], "caution": "The crystal's structure or ground state is in some doubt; see the notes after the results.", "structure": {"cell": {"a": 13.475, "b": 6.88, "c": 6.273}, "sites": [["Nd", "8d", 0.0921, 0.1759, 0.0058], ["N", "4c", 0, 0.9925, 0.25], ["Cl", "4c", 0, 0.5017, 0.25], ["Cl", "8d", 0.2173, 0.1418, 0.3991]], "relaxed_in": "r²SCAN", "starting_structure": "a calculated one from the Materials Project"}, "values": {"band_gap_eV": 4.45, "gap_type": "indirect", "valence_top_at": "near k = (0, 0, 0.42)", "conduction_bottom_at": "Γ", "least_direct_gap_eV": 4.52, "least_direct_gap_at": "Γ"}, "ground_state": {"method": "r²SCAN", "program": "our DFT code", "energy_above_hull_meV_per_atom": 0, "band_gap_eV": 3.76, "magnetic_order_without_4f_moments": "none"}, "notes_on_the_results": {"notes": ["The remaining notes are on the crystal's structure and ground state.", "Learned potentials relaxed some other structures of this formula and put them higher, and DFT didn't calculate them, so one may still be lower."]}, "run_times": {"this_property": ["Our DFT code, HSE06 single point with band energies (24 atoms, 8 k-points, bands at 7 k-points): 4.5 min on 16 vCPUs (AMD EPYC)."]}}